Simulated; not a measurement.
{"formula": "CoRh", "space_group": "P-6m2", "property": "magnetic ground state among collinear orders", "method": {"name": "r²SCAN", "program": "dft", "known_error": "On metals of V to Ni other than oxides and halides in our tests, it told rightly whether a magnet has a net moment or is an antiferromagnet in 82 of 96, made strong magnets' net moments 14% too large on average, and gave moments to 13 of 22 that have no magnetic order. Its competing phases and elements may have used any of our builds. Put on one zero, their energies agreed within 0.13 meV per atom in nine of ten, but about one magnetic run in fifty ended in another state."}, "notes": ["The moments are spins alone, and a site's is that within a sphere whose radius is about 0.4 of its atom's shortest bond.", "Moments that are too large can reverse the polarisation's sign, as they do in iron.", "r²SCAN puts the magnetic metals Cr, Fe and Co too low in energy beside many of their compounds, so one that has been made can seem unstable, most of all where that element is among its competing phases.", "In our tests r²SCAN made most magnetic metals' net moments too large, a few by over half. A weak moment can be several times too large, and even a large one may not be real."], "caution": "Some of these results are doubtful; see the notes after them.", "structure": {"cell": {"a": 2.643, "c": 4.162}, "sites": [["Co", "1a", 0, 0, 0], ["Rh", "1d", "1/3", "2/3", 0.5]], "relaxed_in": "r²SCAN", "starting_structure": "a calculated one from the Open Quantum Materials Database"}, "values": {"magnetic_order": "ferromagnetic", "kind_of_order_is_decided_in_this_method": true, "net_moment_μB_per_formula_unit": 2.74, "magnetisation_T": 1.27, "site_moments_μB": {"Co": 2.18, "Rh": 0.73}, "spin_polarisation_at_fermi_level_percent": -50, "list_of_orders": [{"order": "parallel spins", "energy_meV_per_magnetic_atom": 0}, {"order": "spins opposed in none of the Co–Co pairs at 2.64 Å and half at 4.17 Å", "energy_meV_per_magnetic_atom": 63}, {"order": "spins opposed in none of the Co–Co pairs at 2.64 Å and all at 4.17 Å", "energy_meV_per_magnetic_atom": 125}, {"order": "spins opposed in 1/3 of the Co–Co pairs at 2.64 Å and none at 4.17 Å", "energy_meV_per_magnetic_atom": 155}]}, "ground_state": {"method": "r²SCAN", "program": "dft", "energy_above_hull_meV_per_atom": 45}, "notes_on_the_results": {"notes": ["By their coarse meshes of k-points, the list's energies can be several meV off.", "The polarisation is averaged over about 0.1 eV, and is negative since it favours the minority spin.", "Another structure of this formula, one built by analogy with a form of FeRh, in space group Pm-3m, lies 24 meV per atom below the crystal.", "This is the lowest state found from 11 collinear starts. The list's distances and energies, per Co, are from rougher runs with fewer k-points, on the structure relaxed from parallel spins. With the two compared states relaxed and with the full k-points, the best other state of short period (spins opposed in none of the pairs at 2.64 Å and all at 4.17 Å) lies 126 meV per Co higher. An order that turns over less often, as with two layers up and two down, or unevenly, as with one spin in four, lies closer to parallel spins, at +63 meV per Co in the rougher runs, but isn't counted as the best other state. The list leaves out further states, from +209 up.", "The ground state leaves out spin–orbit coupling, which is strong on Rh, and can change or remove the moments, and with them the order and any gap."]}}